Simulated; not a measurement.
{"material": "amorphous Hf₀.₇B₀.₃O₁.₈₅ on GaN", "family": "amorphous insulators on GaN and silicon carbide", "design": {"channel": "GaN", "host": "Hf", "guest": "B", "share": 0.3, "nitrogen": 0}, "what": "one cell of amorphous Hf₀.₇B₀.₃O₁.₈₅", "formula": "Hf28B12O74", "method": "Quenched from the melt with the learned potential PET-MAD, which also gave the vibrations, and relaxed with its cell in r²SCAN (our DFT code). The gap with vibrations is from one snapshot, so its difference from the gap at rest is noisy. A gap is at Γ. It passes over one filled level for every 20 anions, and up to as many empty ones that are spread over fewer than ten atoms. The optical permittivity is from r²SCAN in VASP.", "check_against_measurements": {"summary": "Barriers for holes were compared with 18 photoemission values from three groups, mostly of simple oxides on GaN. A change of insulator within one group's values was 0.63 eV off, against 1.03 eV for predicting no change, but among the metal oxides alone it was hardly better than predicting no change. Barriers for electrons failed the same check (1.6 eV off, no better than no change), and oxynitrides, the interface's own dipole and the other properties are unchecked.", "properties": {"barrier for holes": {"bar": "missed, with an error in a change of 0.63 eV, where 0.5 was allowed and predicting no change gives 1.03", "least_change_taken_as_resolved": "0.65 eV"}}, "failed": {"barrier for electrons": "an error in a change of 1.63 eV, against a bar of 0.50 and 1.60 for predicting no change"}}, "known_limit": "Against 12 measured cases on GaN and SiC, ten of this method's conduction edges were within about 0.8 eV, as often high as low. MgO's was about 3 eV too low, and that of an oxide of Al and Ti 1.5 eV too high. So a change in the barrier for electrons between insulators was no better than predicting none.", "caveats": ["By our own rule, a cell is partly crystallised if its cations' strongest Bragg peak is over half a perfect crystal's. Glassy ones have 0.15 to 0.4 of it, and some lie between.", "The hybrid's gaps of these glasses can miss those of real films by about 2 eV either way. Silica's is 9.9 eV against a measured 8.9 (Afanas'ev and Stesmans, 2000), and MgO's barriers on GaN are 2.3 eV for holes and 0.1 for electrons, against a measured 1.2 and 2.8 (Supardan and colleagues, 2019)."], "quench_ps": 13.8, "partly_crystallised": false, "density_g_cm3": 6.88, "optical_permittivity_zz": 3.352, "gap_ev": {"r2scan": 4.677, "hse06": 5.816, "dielectric_dependent_pbe0": 7.056, "dielectric_dependent_pbe0_with_vibrations": 7.192}, "cations": {"B": {"anions_around": 3.167, "median_bond_angstrom": 1.388}, "Hf": {"anions_around": 6.464, "median_bond_angstrom": 2.108}}, "largest_force_left_ev_angstrom": 0.093, "structure_from_learned_potential": {"lattice_angstrom": [[11.48, 0.0, 0.0], [0.0, 11.48, 0.0], [0.0, 0.0, 11.48]], "sites_fractional": [["O", 0.0173, 0.9407, 0.1465], ["O", 0.4623, 0.5676, 0.6171], ["O", 0.4069, 0.727, 0.0685], ["Hf", 0.4882, 0.254, 0.379], ["O", 0.4113, 0.4326, 0.8669], ["Hf", 0.6704, 0.6481, 0.3826], ["Hf", 0.3798, 0.2848, 0.9926], ["O", 0.7952, 0.7985, 0.2771], ["Hf", 0.4211, 0.6953, 0.2644], ["O", 0.6637, 0.9611, 0.1807], ["O", 0.7925, 0.1067, 0.0711], ["O", 0.0112, 0.6139, 0.1657], ["O", 0.181, 0.9654, 0.7949], ["O", 0.1983, 0.533, 0.4356], ["O", 0.2868, 0.7276, 0.3753], ["Hf", 0.5791, 0.9503, 0.3488], ["B", 0.5068, 0.3756, 0.17], ["Hf", 0.0847, 0.643, 0.8065], ["O", 0.9358, 0.4359, 0.0911], ["Hf", 0.3882, 0.9274, 0.085], ["O", 0.1961, 0.5536, 0.6643], ["B", 0.4951, 0.7322, 0.9824], ["B", 0.6779, 0.3363, 0.9376], ["Hf", 0.347, 0.5565, 0.0117], ["O", 0.6414, 0.5259, 0.5101], ["O", 0.3029, 0.5813, 0.1908], ["O", 0.3206, 0.7819, 0.6157], ["O", 0.9294, 0.8605, 0.5882], ["Hf", 0.9, 0.8145, 0.4233], ["O", 0.046, 0.7473, 0.3694], ["O", 0.551, 0.3532, 0.6665], ["O", 0.4289, 0.2178, 0.5505], ["B", 0.4163, 0.0963, 0.5422], ["O", 0.479, 0.2602, 0.1598], ["O", 0.9706, 0.2022, 0.814], ["O", 0.7496, 0.5079, 0.2924], ["Hf", 0.7745, 0.1593, 0.4145], ["O", 0.5714, 0.8199, 0.9956], ["B", 0.0107, 0.494, 0.1628], ["O", 0.1304, 0.1091, 0.3036], ["O", 0.1249, 0.3093, 0.6931], ["B", 0.984, 0.7772, 0.6499], ["O", 0.9355, 0.6735, 0.6878], ["O", 0.9037, 0.1661, 0.5209], ["O", 0.1231, 0.0851, 0.626], ["Hf", 0.8784, 0.2548, 0.1095], ["Hf", 0.6175, 0.1358, 0.1138], ["B", 0.6565, 0.3277, 0.6042], ["B", 0.6926, 0.4189, 0.2498], ["O", 0.5666, 0.4064, 0.2718], ["O", 0.4742, 0.4451, 0.0835], ["O", 0.1255, 0.1001, 0.9671], ["Hf", 0.3153, 0.6368, 0.5381], ["O", 0.238, 0.6001, 0.8838], ["Hf", 0.132, 0.145, 0.795], ["Hf", 0.8541, 0.9795, 0.202], ["O", 0.9615, 0.97, 0.3575], ["O", 0.8708, 0.1609, 0.2674], ["O", 0.4772, 0.0686, 0.0425], ["O", 0.4734, 0.5999, 0.4136], ["O", 0.3632, 0.0277, 0.6163], ["O", 0.2522, 0.2048, 0.0995], ["O", 0.5932, 0.673, 0.2215], ["O", 0.6508, 0.2625, 0.5005], ["Hf", 0.6987, 0.7723, 0.1133], ["B", 0.1438, 0.1722, 0.0543], ["O", 0.2691, 0.9801, 0.1859], ["O", 0.4582, 0.868, 0.2431], ["O", 0.8495, 0.8461, 0.0637], ["O", 0.3303, 0.2844, 0.3254], ["O", 0.7427, 0.9931, 0.4118], ["Hf", 0.0166, 0.7751, 0.0635], ["O", 0.7978, 0.3262, 0.9603], ["B", 0.4344, 0.3392, 0.5969], ["O", 0.1598, 0.7724, 0.1722], ["Hf", 0.2412, 0.4178, 0.7997], ["O", 0.4664, 0.0652, 0.4351], ["O", 0.6765, 0.6179, 0.724], ["Hf", 0.9494, 0.3534, 0.7374], ["O", 0.1093, 0.8099, 0.9148], ["O", 0.2545, 0.4073, 0.0079], ["O", 0.7336, 0.3281, 0.1847], ["O", 0.8569, 0.4941, 0.789], ["O", 0.7374, 0.628, 0.0337], ["Hf", 0.1733, 0.2704, 0.264], ["O", 0.0997, 0.7848, 0.6805], ["O", 0.6147, 0.1497, 0.2952], ["Hf", 0.1356, 0.4136, 0.5472], ["O", 0.4655, 0.404, 0.4875], ["Hf", 0.221, 0.9226, 0.6206], ["O", 0.4872, 0.6427, 0.9048], ["O", 0.0647, 0.4601, 0.8324], ["O", 0.3301, 0.3765, 0.6447], ["O", 0.1117, 0.2792, 0.437], ["O", 0.7599, 0.3672, 0.6457], ["Hf", 0.8, 0.5555, 0.6265], ["Hf", 0.5453, 0.5247, 0.7773], ["Hf", 0.1534, 0.6281, 0.2877], ["B", 0.1969, 0.8917, 0.8883], ["O", 0.9707, 0.4475, 0.583], ["B", 0.5159, 0.5209, 0.5081], ["O", 0.5974, 0.2548, 0.9678], ["O", 0.1649, 0.9468, 0.4579], ["O", 0.5958, 0.8027, 0.4274], ["O", 0.0537, 0.229, 0.115], ["O", 0.2779, 0.2409, 0.852], ["O", 0.6544, 0.444, 0.8929], ["Hf", 0.1393, 0.9212, 0.2795], ["Hf", 0.8383, 0.5186, 0.9575], ["O", 0.966, 0.6461, 0.9417], ["O", 0.0896, 0.443, 0.2377], ["Hf", 0.0567, 0.1045, 0.4673], ["O", 0.2987, 0.8911, 0.9438], ["O", 0.817, 0.6654, 0.4812]]}, "structure_after_r2scan": {"lattice_angstrom": [[11.75, -0.261, -0.167], [-0.261, 11.153, 0.061], [-0.167, 0.061, 11.634]], "sites_fractional": [["O", 0.0037, 0.9409, 0.1756], ["O", 0.4772, 0.5815, 0.6104], ["O", 0.4049, 0.7237, 0.0469], ["Hf", 0.4854, 0.2498, 0.3812], ["O", 0.3925, 0.4076, 0.9036], ["Hf", 0.6869, 0.6796, 0.3885], ["Hf", 0.3532, 0.2464, 0.9996], ["O", 0.8111, 0.806, 0.3086], ["Hf", 0.4386, 0.672, 0.2477], ["O", 0.653, 0.9501, 0.1719], ["O", 0.7827, 0.1146, 0.1051], ["O", 0.0069, 0.63, 0.1766], ["O", 0.157, 0.9575, 0.7862], ["O", 0.1955, 0.5489, 0.4224], ["O", 0.3124, 0.7236, 0.3524], ["Hf", 0.5654, 0.9589, 0.3375], ["B", 0.5229, 0.4016, 0.1659], ["Hf", 0.0616, 0.6213, 0.8413], ["O", 0.9187, 0.4481, 0.1016], ["Hf", 0.3539, 0.9161, 0.0971], ["O", 0.239, 0.5208, 0.6332], ["B", 0.4847, 0.7258, 0.9581], ["B", 0.6656, 0.3083, 0.941], ["Hf", 0.3432, 0.5366, 0.0175], ["O", 0.6516, 0.5424, 0.5143], ["O", 0.291, 0.587, 0.1767], ["O", 0.3037, 0.7834, 0.5846], ["O", 0.0132, 0.844, 0.5922], ["Hf", 0.9368, 0.809, 0.4344], ["O", 0.0729, 0.7644, 0.3595], ["O", 0.5811, 0.3414, 0.6556], ["O", 0.4252, 0.2188, 0.5534], ["B", 0.4117, 0.0918, 0.5485], ["O", 0.5063, 0.3, 0.1019], ["O", 0.9525, 0.1962, 0.7805], ["O", 0.7477, 0.5305, 0.3046], ["Hf", 0.7981, 0.1946, 0.4066], ["O", 0.5687, 0.8117, 0.9612], ["B", 0.0025, 0.5066, 0.1652], ["O", 0.1294, 0.1202, 0.2892], ["O", 0.128, 0.3083, 0.6652], ["B", 0.0195, 0.7536, 0.6706], ["O", 0.9335, 0.6799, 0.7134], ["O", 0.9235, 0.2075, 0.5189], ["O", 0.1118, 0.0828, 0.6161], ["Hf", 0.8788, 0.2618, 0.1381], ["Hf", 0.6015, 0.1207, 0.0995], ["B", 0.672, 0.326, 0.5866], ["B", 0.7054, 0.4227, 0.2849], ["O", 0.5845, 0.3899, 0.2737], ["O", 0.4848, 0.5096, 0.1367], ["O", 0.0745, 0.0863, 0.9499], ["Hf", 0.3328, 0.6375, 0.5165], ["O", 0.2236, 0.5673, 0.8952], ["Hf", 0.1075, 0.1382, 0.7813], ["Hf", 0.8411, 0.979, 0.2286], ["O", 0.9546, 0.9808, 0.3932], ["O", 0.9094, 0.1621, 0.2807], ["O", 0.4413, 0.0694, 0.0463], ["O", 0.4891, 0.6011, 0.4057], ["O", 0.3506, 0.0261, 0.6204], ["O", 0.2204, 0.1589, 0.0822], ["O", 0.6124, 0.6968, 0.225], ["O", 0.6564, 0.2629, 0.4847], ["Hf", 0.6819, 0.7762, 0.0888], ["B", 0.1086, 0.1544, 0.0382], ["O", 0.2941, 0.9928, 0.2248], ["O", 0.46, 0.8544, 0.2287], ["O", 0.8389, 0.846, 0.0795], ["O", 0.3445, 0.2799, 0.2997], ["O", 0.7342, 0.0331, 0.371], ["Hf", 0.004, 0.7873, 0.0756], ["O", 0.7632, 0.3309, 0.0129], ["B", 0.462, 0.3352, 0.6044], ["O", 0.1699, 0.7975, 0.1572], ["Hf", 0.2436, 0.4126, 0.778], ["O", 0.4657, 0.0607, 0.4471], ["O", 0.6723, 0.5948, 0.7431], ["Hf", 0.9437, 0.3496, 0.7046], ["O", 0.0839, 0.8121, 0.9239], ["O", 0.277, 0.3733, 0.0854], ["O", 0.7741, 0.325, 0.2736], ["O", 0.8595, 0.474, 0.7962], ["O", 0.7141, 0.6209, 0.0215], ["Hf", 0.1863, 0.2827, 0.2337], ["O", 0.126, 0.7332, 0.7147], ["O", 0.5637, 0.1437, 0.266], ["Hf", 0.1225, 0.4281, 0.5272], ["O", 0.4731, 0.4075, 0.4948], ["Hf", 0.2051, 0.9182, 0.6153], ["O", 0.4697, 0.6269, 0.8886], ["O", 0.068, 0.4458, 0.8075], ["O", 0.3981, 0.3769, 0.6949], ["O", 0.1295, 0.2973, 0.4111], ["O", 0.7772, 0.3713, 0.6197], ["Hf", 0.7933, 0.5657, 0.6399], ["Hf", 0.5292, 0.5004, 0.7767], ["Hf", 0.1669, 0.6404, 0.2741], ["B", 0.1699, 0.8947, 0.8889], ["O", 0.9728, 0.4754, 0.5711], ["B", 0.5287, 0.5307, 0.5095], ["O", 0.6117, 0.2005, 0.939], ["O", 0.176, 0.9695, 0.4518], ["O", 0.6031, 0.8239, 0.4329], ["O", 0.0415, 0.2345, 0.0953], ["O", 0.2427, 0.2391, 0.8549], ["O", 0.6395, 0.4124, 0.8853], ["Hf", 0.1483, 0.9378, 0.2826], ["Hf", 0.8111, 0.5086, 0.958], ["O", 0.9474, 0.6362, 0.963], ["O", 0.0882, 0.4509, 0.2247], ["Hf", 0.0633, 0.124, 0.454], ["O", 0.2676, 0.9072, 0.9489], ["O", 0.8234, 0.6899, 0.5084]]}, "run_times": ["r²SCAN and HSE06 on the channel's crystal in our DFT code (4 atoms): 11 s on 16 vCPUs (Intel Xeon).", "melt, quench and vibrations of the glass with PET-MAD, 6 runs (114 atoms): 2,538 to 2,713 s each on 4 vCPUs (AMD EPYC).", "r²SCAN relaxation of the glass in our DFT code, 6 runs (114 atoms): 170 to 969 s each on 16 vCPUs (AMD EPYC, Intel Xeon).", "levels of the glass in our DFT code, once with HSE06 and twice with dielectric-dependent PBE0, 6 runs (114 atoms): 505 to 909 s each on 16 vCPUs (AMD EPYC, Intel Xeon).", "melt and quench of the insulator on the channel with PET-MAD, 10 runs (291 atoms): 1,188 to 1,873 s each on 16 vCPUs (AMD EPYC).", "r²SCAN relaxation of the stack in our DFT code, 10 runs (381 atoms): 717 to 1,431 s each on 16 vCPUs (Intel Xeon)."]}